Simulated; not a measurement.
{"formula": "CeCBr", "space_group": "C2/m", "property": "Bader charges", "method": {"name": "r²SCAN+rVV10, with Bader's analysis of the density", "program": "our DFT code", "known_error": "In our tests on over 100 crystals, our DFT code's and VASP's mean charges of an element differed by 0.01 e in the median, and by about 0.3 e at most, in perchlorates, where our DFT code's match a calculation with all the electrons."}, "notes": ["A Bader charge is not an oxidation state: in a salt it's usually smaller, and in an alloy it also counts how the atoms share the space.", "Our own script averages the atoms' charges, and gives any maximum of the density on a bond between two like atoms of a non-metal or metalloid to those atoms.", "The remaining notes are on the crystal's structure and ground state.", "r²SCAN leaves the 4f electron of trivalent Ce at the Fermi level, which can make an insulator a metal. A partly filled 4f shell has several states in r²SCAN, and a calculation can end in one that is up to 0.1 eV per atom above the lowest.", "Beside the open 4f shell of trivalent Ce, Eu or Yb, the gap in r²SCAN+rVV10 usually opens at the 4f levels, and was 4 to 8 times too narrow in our tests on five oxides.", "r²SCAN+rVV10 can choose the wrong magnetic order, or give one to a crystal that really has none."], "values": {"mean_charges_e": {"Ce": 1.78, "C": -1.09, "Br": -0.7}, "mean_basin_volumes_Å3": {"Ce": 19.8, "C": 13.8, "Br": 37.0}}, "structure": {"cell": {"a": 7.38, "b": 3.887, "c": 9.899, "beta": 93.68}, "sites": [["Ce", "4i", 0.1477, 0, 0.1475], ["C", "4i", 0.4215, 0, 0.0304], ["Br", "4i", 0.1683, 0, 0.6569]], "relaxed_in": "r²SCAN+rVV10", "starting_structure": "a calculated one, made by putting other elements into a structure from the Materials Project or the Crystallography Open Database and relaxing it with the learned potential PET-OMat"}, "ground_state": {"method": "r²SCAN+rVV10", "program": "our DFT code", "energy_above_hull_meV_per_atom": 13, "magnetic_order": "antiferromagnetic"}, "run_times": {"this_property": ["Our DFT code, r²SCAN+rVV10 single point with Bader charges (6 atoms, 676 k-points, spin-polarised): 7.0 min on 16 vCPUs (Intel Xeon)."]}}